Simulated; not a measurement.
{"material": "amorphous Ga₂O₃", "defect": "Si in place of Ga", "method": "These results are calculated by density functional theory, in the hybrid HSE06 unless a key names another functional. The film is modelled by 6 periodic cells, with no surface, which were chosen from 8 for a low energy and a wide gap. First the learned potential PET-MAD-S 1.6 quenched them from the melt at about 50 K/ps, with springs to keep hot anions from pairing. r²SCAN then aged each by keeping whichever of over 100 local disturbances lowered it, and r²SCAN+rVV10 relaxed it to zero stress. Plain r²SCAN then relaxed its atoms once more. Each site is a random Ga atom of a cell. The film only relaxes about the defect, and isn't melted or annealed with it, so an impurity that was there during growth may be bonded otherwise. Our plane-wave PAW DFT code relaxed each charge at fixed volume and spin, first in r²SCAN (500 eV) from distorted starts and from the neighbouring charges' structures, and then in HSE06 (450 eV) from the best of those, at the k-point (¼, ¼, ¼), with Γ too for the band edges. Spin–orbit coupling and zero-point motion are left out. Charged cells have Kumagai and Oba's correction, and vertical levels that of Gake et al., both in our own code, with the film's dielectric constants from perturbation theory in r²SCAN, at Γ in one to three of its cells.", "known_error": "In our tests, mostly on vacancies, H and main-group guests in oxides and nitrides, a site's thermodynamic level in HSE06 moved by 0.05 eV in VASP at the same structures (root mean square), by 0.2 in a cell four times as large, and by 0.2 with 60% more starts, which moved a mean of six sites by 0.1. Most hardly moved, and a few by 1 eV or more. Those starts moved HSE06's vertical levels by 0.4 eV, and formation energies in both HSE06 and r²SCAN by 0.2, apart from two sites in Si₃N₄. Where we compared them, HSE06's gaps of such cells lay from about 1.5 eV under measured ones (SiO₂ and AlN) to about 1 over (Nb₂O₅), so whether a level near an edge is in a real film's gap isn't settled.", "check_against_measurements": "In HSE06, eleven vertical levels in amorphous oxides were 0.9 eV from measured absorption, photoemission and detrapping energies (root mean square), which misses our bar of 0.6, though an absorption also has the attraction that these leave out. The error in a change was 1.2 eV, against 2.1 for predicting none. HSE06's thermodynamic levels in two silicate glasses failed against redox potentials in melts: under 80% of pairs were in order, and changes were worse than predicting none. A melt compensates each charge and these cells don't, and the errors follow the defect's charge, by about 1 eV for each unit.", "definitions": "A level is the Fermi level at which two relaxed charges are equal in energy, whatever barrier lies between them. A vertical level keeps the atoms of its first charge, and has no attraction between electron and hole. Each method's edges are its own highest filled and lowest empty levels of the same cell with nothing added. They can be tail states, and they and the film's own traps can lie on the miscoordinated atoms that a fast quench leaves. U is the level at which a charge gains an electron less that at which it loses one. It is given only at sites where every carrier is on or beside the defect, and the spin on the Si changes in both steps with no bond between anions made or broken, so its mean needn't be the difference of the mean levels. A carrier counts as spread if under about half of it lies in a sphere of 15 atoms' volume. So small a cell can't hold a shallow, hydrogen-like state. A state with no unpaired electron is spin-restricted. Each method has its own state of each charge, which is the lowest that it found, except that one with a spread carrier has to be 0.7 eV lower to count, and one with a carrier trapped elsewhere 0.5 eV. Charges that weren't tried can be lower, as the film itself can trap further carriers. A bond is any contact within 0.45 Å of the covalent radii's sum that no third atom bridges at over 80°. Formation energies have the Fermi level at the method's own valence edge, and exchange atoms with Si and α-Ga. They leave out what the glass itself gained, where undoing the defect shows a gain. If the Si held all the change, its formal valence would be the charge plus 3. An atom's spin or share is that in its Voronoi cell.", "charges_tried": ["+1", "0", "−1"], "site": "2 of 6", "place_angstrom": [2.95, 7.79, 0.25], "bonds_of_the_Ga_that_was_there_in_r2scan": "O at 1.80, O at 1.83, O at 1.86, O at 1.93 Å", "the_host_cells_atoms_by_number_of_bonds_in_r2scan": {"Ga": {"4": 19, "5": 19, "6": 4}, "O": {"2": 2, "3": 53, "4": 8}}, "structure_before_relaxing_made_from_the_r2scan_host": {"lattice_angstrom": [[10.772, 0.074, 0.26], [0.074, 10.744, 0.221], [0.26, 0.223, 10.659]], "positions_angstrom": {"Ga1": [8.66, 9.15, 8.93], "Ga2": [5.09, 0.14, 0.2], "Ga3": [2.61, 4.61, 4.23], "Ga4": [6.27, 3.37, 10.54], "Ga5": [1.39, 2.46, 10.1], "Ga6": [2.58, 6.67, 6.36], "Ga7": [7.23, 2.0, 4.93], "Ga8": [5.84, 1.56, 8.2], "Ga9": [10.03, 5.46, 1.34], "Ga10": [8.7, 2.37, 1.81], "Ga11": [0.92, 3.1, 2.36], "Ga12": [4.63, 1.23, 5.63], "Ga13": [4.9, 5.85, 9.79], "Ga14": [5.24, 5.26, 2.27], "Ga15": [0.95, 8.96, 5.02], "Ga16": [7.4, 4.46, 7.57], "Ga17": [3.65, 9.39, 5.98], "Ga18": [5.76, 6.94, 7.0], "Ga19": [5.61, 9.08, 8.8], "Ga20": [10.11, 10.98, 7.26], "Ga21": [9.74, 5.95, 9.29], "Ga22": [10.93, 10.79, 10.36], "Ga23": [0.41, 8.39, 1.91], "Ga24": [4.31, 2.28, 2.69], "Ga25": [1.49, 1.57, 4.85], "Ga26": [3.27, 7.55, 3.47], "Ga27": [2.09, 5.26, 9.38], "Ga28": [6.81, 7.63, 3.38], "Ga29": [5.12, 10.07, 3.13], "Ga30": [4.14, 4.08, 7.22], "Ga31": [7.16, 9.95, 5.97], "Ga32": [2.99, 10.2, 9.19], "Ga33": [10.86, 6.23, 4.3], "Ga34": [8.72, 1.88, 9.46], "Ga35": [8.7, 7.21, 5.88], "Ga36": [10.79, 3.38, 7.6], "Ga37": [7.86, 4.56, 4.27], "Ga38": [0.92, 8.17, 8.23], "Ga39": [8.25, 9.91, 1.34], "Ga40": [9.87, 0.3, 3.76], "Ga41": [7.17, 7.0, 0.48], "O42": [4.91, 7.31, 8.68], "O43": [9.12, 5.75, 4.71], "O44": [6.49, 4.9, 9.56], "O45": [9.9, 7.72, 8.8], "O46": [0.0, 9.32, 3.41], "O47": [5.4, 2.18, 4.23], "O48": [10.19, 9.26, 0.9], "O49": [7.25, 8.33, 9.73], "O50": [1.88, 8.6, 6.65], "O51": [7.67, 6.41, 7.15], "O52": [7.63, 8.35, 4.84], "O53": [10.49, 6.78, 2.52], "O54": [9.76, 1.83, 7.86], "O55": [1.87, 6.68, 4.57], "O56": [4.22, 7.48, 5.95], "O57": [7.63, 2.39, 0.34], "O58": [6.4, 0.94, 6.41], "O59": [3.78, 5.7, 3.22], "O60": [2.92, 0.62, 5.48], "O61": [0.81, 2.96, 5.79], "O62": [2.79, 2.83, 3.59], "O63": [4.08, 10.0, 7.77], "O64": [4.41, 2.29, 7.21], "O65": [3.24, 6.23, 10.67], "O66": [2.99, 4.82, 6.01], "O67": [8.68, 9.83, 7.24], "O68": [0.93, 4.59, 3.46], "O69": [6.25, 10.74, 9.34], "O70": [5.49, 6.38, 0.83], "O71": [2.75, 9.14, 4.31], "O72": [7.65, 3.6, 5.84], "O73": [6.44, 10.37, 1.71], "O74": [6.34, 8.75, 7.12], "O75": [7.81, 8.09, 1.88], "O76": [0.24, 10.02, 8.37], "O77": [5.3, 10.18, 4.97], "O78": [8.8, 10.69, 10.13], "O79": [8.27, 0.46, 4.75], "O80": [1.9, 0.68, 9.81], "O81": [10.39, 1.86, 10.51], "O82": [0.31, 10.75, 5.48], "O83": [5.05, 8.21, 3.03], "O84": [5.1, 2.04, 10.06], "O85": [1.62, 6.39, 7.92], "O86": [5.66, 5.04, 6.9], "O87": [9.98, 3.72, 1.88], "O88": [4.32, 9.54, 10.5], "O89": [10.46, 7.62, 5.7], "O90": [0.43, 1.56, 3.26], "O91": [6.69, 5.75, 3.37], "O92": [9.4, 4.57, 8.15], "O93": [3.77, 4.57, 8.93], "O94": [4.09, 0.6, 1.95], "O95": [7.28, 2.7, 8.48], "O96": [0.46, 5.71, 10.17], "O97": [2.0, 8.68, 9.66], "O98": [8.96, 0.56, 2.13], "O99": [8.76, 5.98, 10.94], "O100": [7.85, 2.97, 3.35], "O101": [5.19, 3.55, 1.62], "O102": [2.24, 8.05, 1.91], "O103": [1.3, 3.58, 8.66], "O104": [1.89, 3.05, 0.83], "Si105": [2.95, 7.79, 0.25]}}, "gap_in_hse06_ev": 3.72, "gap_in_r2scan_ev": 2.51, "levels": [{"charges": "+1/0", "above_valence_edge_in_hse06_ev": null, "below_conduction_edge_in_hse06_ev": null, "notes_on_hse06": ["Here there is no value, as a carrier is spread over the cell at charge 0."]}, {"charges": "0/−1", "above_valence_edge_in_hse06_ev": null, "below_conduction_edge_in_hse06_ev": null, "notes_on_hse06": ["Here there is no value, as a carrier is spread over the cell at charge 0 and −1."]}], "states_in_hse06": [{"charge": "+1", "unpaired_electrons": 0, "lowest_of_the_charges_tried_at_fermi_levels": "throughout the gap", "formation_energy_in_r2scan_ev": -4.54, "correction_included_in_hse06_ev": 0.06, "bonds_of_the_added_Si": "O at 1.63, O at 1.63, O at 1.64, O at 1.68 Å", "unpaired_electrons_tried_in_either_method": [0], "starts": {"HSE06": 1, "r²SCAN": 6}, "largest_force_ev_per_angstrom": 0.034, "relaxed_positions_of_atoms_that_moved_over_0.15_angstrom": {"Ga17": [3.87, 9.12, 5.95], "Ga19": [5.42, 9.0, 8.77], "Ga22": [11.38, 10.62, 10.29], "Ga25": [1.37, 1.72, 4.85], "Ga30": [4.08, 4.05, 7.38], "Ga32": [3.02, 11.47, 7.93], "Ga34": [8.85, 1.76, 9.54], "O56": [4.26, 7.28, 5.88], "O57": [7.78, 2.44, 0.34], "O60": [2.77, 0.91, 5.81], "O61": [0.66, 3.1, 5.76], "O63": [4.01, 9.97, 7.63], "O64": [4.29, 2.16, 7.42], "O65": [3.23, 6.64, 10.54], "O69": [6.03, 10.63, 9.34], "O74": [6.18, 8.75, 7.03], "O78": [8.64, 10.65, 10.12], "O80": [2.15, 0.87, 9.32], "O81": [10.59, 1.61, 10.48], "O86": [5.64, 4.89, 6.98], "O88": [4.36, 9.2, 10.64], "O93": [3.73, 4.61, 9.1], "O97": [1.82, 8.78, 9.92], "O102": [2.26, 8.11, 1.77], "Si105": [2.8, 8.01, 0.18]}}, {"charge": "0", "unpaired_electrons": 1, "carriers": "some spread over the cell", "bonds_of_the_added_Si": "O at 1.63, O at 1.63, O at 1.64, O at 1.68 Å", "atoms_with_most_spin": [{"atom": "Ga32", "spin": 0.04, "from_the_added_atom_angstrom": 4.3, "bonds": "O at 1.81, O at 1.82, O at 1.92, O at 2.00 Å"}], "unpaired_electrons_tried_in_either_method": [1], "starts": {"HSE06": 2, "r²SCAN": 18}, "largest_force_ev_per_angstrom": 0.018, "relaxed_positions_of_atoms_that_moved_over_0.15_angstrom": {"Ga17": [3.86, 9.13, 5.96], "Ga19": [5.41, 9.0, 8.78], "Ga22": [11.4, 10.62, 10.3], "Ga25": [1.37, 1.72, 4.85], "Ga30": [4.08, 4.04, 7.37], "Ga32": [3.01, 11.46, 7.94], "Ga34": [8.85, 1.77, 9.53], "O42": [4.9, 7.21, 8.56], "O56": [4.26, 7.29, 5.88], "O57": [7.79, 2.45, 0.33], "O60": [2.77, 0.9, 5.81], "O61": [0.66, 3.1, 5.75], "O63": [4.0, 9.95, 7.65], "O64": [4.28, 2.16, 7.42], "O65": [3.22, 6.63, 10.54], "O69": [6.02, 10.63, 9.34], "O74": [6.19, 8.75, 7.04], "O78": [8.63, 10.66, 10.12], "O80": [2.17, 0.86, 9.36], "O81": [10.59, 1.62, 10.48], "O86": [5.63, 4.9, 6.97], "O88": [4.36, 9.18, 10.64], "O93": [3.74, 4.6, 9.1], "O97": [1.82, 8.77, 9.92], "Si105": [2.8, 8.0, 0.18]}}, {"charge": "−1", "unpaired_electrons": 0, "carriers": "some spread over the cell", "bonds_of_the_added_Si": "O at 1.63, O at 1.63, O at 1.64, O at 1.68 Å", "unpaired_electrons_tried_in_either_method": [0, 2], "starts": {"HSE06": 1, "r²SCAN": 32}, "largest_force_ev_per_angstrom": 0.032, "relaxed_positions_of_atoms_that_moved_over_0.15_angstrom": {"Ga17": [3.85, 9.14, 5.95], "Ga19": [5.39, 9.0, 8.78], "Ga22": [11.41, 10.63, 10.31], "Ga25": [1.38, 1.72, 4.84], "Ga30": [4.08, 4.04, 7.36], "Ga32": [2.98, 11.45, 7.94], "Ga34": [8.86, 1.77, 9.52], "O42": [4.9, 7.2, 8.56], "O56": [4.27, 7.29, 5.88], "O57": [7.79, 2.46, 0.33], "O60": [2.76, 0.88, 5.8], "O61": [0.67, 3.11, 5.73], "O63": [3.99, 9.94, 7.66], "O64": [4.28, 2.15, 7.41], "O65": [3.22, 6.61, 10.55], "O69": [6.02, 10.63, 9.34], "O74": [6.2, 8.75, 7.05], "O78": [8.64, 10.66, 10.11], "O80": [2.19, 0.85, 9.4], "O81": [10.59, 1.62, 10.48], "O86": [5.63, 4.9, 6.96], "O88": [4.36, 9.17, 10.63], "O93": [3.74, 4.6, 9.09], "O97": [1.82, 8.75, 9.92], "O102": [2.26, 8.1, 1.76], "Si105": [2.8, 7.99, 0.18]}}]}